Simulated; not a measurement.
{"formula": "YBiCu2O2Se2", "space_group": "P4mm", "property": "refractive index and optical absorption", "method": {"name": "r²SCAN by independent particles, moved to HSE06's gap, without excitons, local fields, phonons or spin–orbit coupling", "program": "dft", "known_error": "In our tests on 54 crystals with direct gaps over 1.2 eV, it missed the refractive index measured below the gap by 3% on average, while Abbe numbers were about a quarter too high, and absorption near the edge was often only half the measured."}, "notes": ["If p, d or f levels of Bi form a band edge, spin–orbit coupling mixes them, which can shrink the spread between polarisations.", "The onsets share the error of HSE06's gap. In our tests on 56 compounds of Tl, Pb or Bi, HSE06 without spin–orbit coupling missed the measured gap by 0.5 eV on average, and was usually too wide.", "The remaining notes are on the crystal's structure and ground state.", "r²SCAN binds monovalent Cu in oxides too weakly against divalent Cu and the metal, by about 0.1 eV for each Cu atom in our test against measurement. So it makes Cu₂O unstable against CuO and Cu, though the real one is stable.", "The ground state's two gaps alone don't show whether spin–orbit coupling has inverted the bands.", "r²SCAN puts Cu's and Ag's filled d levels too high, so such a compound's gap is typically 0.6 to 1.1 eV too narrow, and can close.", "With spin–orbit coupling a gap in r²SCAN is usually too narrow, unless the bands are inverted, so it needn't be nearer the real one than the gap without."], "caution": "Some of these results are doubtful; see the notes after them.", "structure": {"cell": {"a": 3.89, "c": 8.886}, "sites": [["Y", "1a", 0, 0, 0], ["Bi", "1b", 0.5, 0.5, 0.2677], ["Cu", "2c", 0.5, 0, 0.6434], ["O", "2c", 0.5, 0, 0.13], ["Se", "1a", 0, 0, 0.47], ["Se", "1b", 0.5, 0.5, 0.8236]], "relaxed_in": "r²SCAN", "starting_structure": "a calculated one from the Open Quantum Materials Database"}, "values": {"refractive_index_at_long_wavelengths": 2.95, "electronic_permittivity": 8.72, "refractive_index_at_589_nm": 3.27, "refractive_index_at_589_nm_by_polarisation": {"across c": 3.26, "along c": 3.29}, "birefringence_at_long_wavelengths": 0.09, "birefringence_at_589_nm": 0.034, "abbe_number": null, "onset_of_direct_absorption_at_1_per_μm_eV": 1.45, "onset_above_band_gap_eV": 0.06, "onset_of_direct_absorption_at_10_per_μm_eV": 2.58, "direct_absorption_at_589_nm_per_μm": 3.8, "efficiency_of_an_ideal_solar_cell_0.5_μm_thick_by_direct_absorption_percent": 30.1}, "ground_state": {"method": "r²SCAN", "program": "dft", "energy_above_hull_meV_per_atom": 60, "magnetic_order": "none"}, "notes_on_the_results": {"notes": ["Every transition is moved up by 0.59 eV, which makes the least direct gap 1.42 eV, as in HSE06. The band gap in HSE06 is 1.40 eV, and without phonons nothing is absorbed between the two.", "The transition across r²SCAN's least direct gap, at Z, is allowed: its Kane energy 2|p|²/m is 1.66 eV, as a mean over polarisations (2.5 across c and 0.00 along c). That is summed over the 2 transitions within about 0.03 eV of the lowest.", "Some polarisation reaches 1 per μm at 1.44 eV, and at 1.96 eV all of them do, a spread of 0.52 eV. By axis, it is first reached at 1.44 eV across c and 1.96 eV along c.", "Up to 8 eV, the mean ε₂, smoothed, has peaks of 8.2 at 3.2 eV, 9.9 at 4.5 eV and 12 at 6.4 eV.", "Light of 589 nm lies above the direct gap, so the index there is the real part of a complex one, which we haven't tested and which can change fast with the wavelength. The mean index rises by 0.2871 from 656 to 486 nm, for an Abbe number of 7.9, which doesn't count, since the crystal absorbs at or near those wavelengths.", "Sunlight (AM1.5G) offers 33.0 mA/cm² above the band gap of 1.40 eV, of which a film 500 nm thick on a mirror, with no reflection at its front, absorbs 29.7. With only the radiative loss of a perfect absorber with that gap, a film's efficiency would be 30.1%.", "Spin–orbit coupling, which is left out, narrows the least direct gap by 0.34 eV, and may move the onsets by as much. The absorption at 589 nm could then be much stronger. A solar cell's efficiency could be far from this one."]}, "run_times": {"this_property": ["HSE06 single point with band energies, 2 runs (8 atoms, 147 k-points): 33 s (bands at 1 k-point) and 36 s (bands at 5 k-points) on 16 vCPUs (AMD EPYC).", "r²SCAN single point with independent-particle optics, 2 runs (8 atoms, 256 k-points): 23 s (1 k-point for the optics, 17 empty bands) and 4.5 min (33 empty bands) on 4 vCPUs (AMD EPYC).", "Together these used 38 vCPU-minutes."]}}